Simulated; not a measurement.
{"formula": "CuSbS2", "space_group": "Pnma", "property": "relaxed structure and ground state", "method": {"name": "BLYP", "program": "dft", "in_general": "The crystal is relaxed with density functional theory in a plane-wave PAW code, using BLYP, a GGA functional, with spin. DFT starts from a learned potential's guess (PET-MAD or PET-OMat) where that lies near the starting structure, and from the starting structure too where the guess goes far. A few collinear magnetic orders are tried wherever a moment survives, and the relaxation keeps the starting symmetry unless such an order lowers it. All this is at 0 K, for perfectly ordered crystals, without zero-point energy, spin–orbit coupling, a Hubbard U or long-range dispersion forces."}, "structure": {"cell": {"a": 6.33, "b": 3.934, "c": 15.462}, "sites": [["Cu", "4c", 0.2633, 0.25, 0.1743], ["Sb", "4c", 0.2437, 0.25, 0.9228], ["S", "4c", 0.1357, 0.25, 0.3191], ["S", "4c", 0.3597, 0.25, 0.6046]], "relaxed_in": "BLYP", "starting_structure": "a measured one from the Crystallography Open Database", "before_relaxation": {"space_group": "Pnma", "cell": {"a": 6.016, "b": 3.797, "c": 14.499}, "sites": [["Cu", "4c", 0.2463, 0.25, 0.1721], ["Sb", "4c", 0.2755, 0.25, 0.9364], ["S", "4c", 0.131, 0.25, 0.3213], ["S", "4c", 0.376, 0.25, 0.596]]}}, "values": {"volume_Å3_per_atom": 24.06, "density_g_per_cm3": 4.3, "formation_energy_eV_per_atom": -0.252, "band_gap_eV": 0.57, "least_direct_gap_eV": 0.59, "magnetic_order": "none"}, "measured": ["Measured at an unlisted temperature: a = 6.016 Å, b = 3.797 Å and c = 14.499 Å (Razmara et al., Mineralogical Magazine, 1997; COD 9009503). The relaxed volume is 16.3% larger. In the measured cell, the relaxed fractional coordinates put every atom within 0.28 Å of its measured place."], "notes_on_the_results": {"notes": ["Relaxed CuSbS₂: space group Pnma, 16 atoms in the primitive cell, 24.06 Å³ per atom, 4.30 g/cm³", "Neighbours: Cu has 4 S (1 at 2.36, 2 at 2.37 and 1 at 2.38 Å) [CuS₄ tetrahedron]. Sb has 3 S (1 at 2.47 and 2 at 2.65 Å) [SbS₃ trigonal pyramid]. S1 has 2 Cu at 2.36 and 2.38 Å (112° apart) and 2 Sb at 2.65 Å. S2 has 2 Cu at 2.37 Å and 1 Sb at 2.47 Å. The shortest Cu–Sb distance is 3.89 Å, Cu–Cu 3.93 Å and Sb–Sb 3.93 Å.", "The strongest bonds, judged by their lengths, form layers, and the shortest contact between those is Sb–S at 3.49 Å.", "Formation energy: −0.252 eV per atom, from fcc Cu (space group Fm-3m), rhombohedral Sb (space group R-3m) and orthorhombic S₈ (space group Fddd).", "Magnetism: no moments survive from a start with parallel spins.", "Band gap (BLYP): 0.57 eV, indirect, from a point near k = (0.1, 0, 0) to a point near k = (0.19, 0, 0.11). At their nearest, the two edges' k-points lie 0.10 Å⁻¹ apart. The least direct gap is 0.59 eV, at a point near k = (0.14, 0, 0). Here k is in the reciprocal axes of the conventional cell."]}, "run_times": {"this_calculation": ["BLYP single point, 2 runs (16 atoms): 13 s (128 k-points) and 14 s (24 k-points, spin-polarised) on 4 vCPUs (AMD EPYC).", "BLYP relaxation (16 atoms, 56 k-points, 15 steps): 4.9 min on 4 vCPUs (Intel Xeon).", "BLYP relaxation (16 atoms, 100 k-points, 2 steps): 12 s on 16 vCPUs (AMD EPYC).", "BLYP single point with band energies (16 atoms, 72 k-points, bands at 95 k-points): 13 s on 16 vCPUs (AMD EPYC).", "BLYP single point with band energies, 2 runs (16 atoms, 72 k-points): 10 s (bands at 8 k-points) and 12 s (bands at 22 k-points) on 4 vCPUs (AMD EPYC).", "Together these used 30 vCPU-minutes."]}}